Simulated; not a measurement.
{"formula": "Gd2Co12P7", "space_group": "P-6", "property": "Bader charges", "method": {"name": "r²SCAN, with Bader's analysis of the density", "program": "our DFT code", "known_error": "In our tests on over 100 crystals, our DFT code's and VASP's mean charges of an element differed by 0.01 e in the median, and by about 0.3 e at most, in perchlorates, where our DFT code's match a calculation with all the electrons."}, "notes": ["Sites are numbered by element in the order of the structure's list, and are given only where an element's atoms differ by 0.05 e or more.", "A Bader charge is not an oxidation state: in a salt it's usually smaller, and in an alloy it also counts how the atoms share the space.", "Our own script averages the atoms' charges, and gives any maximum of the density on a bond between two like atoms of a non-metal or metalloid to those atoms.", "Electrons between the atoms, as in an electride, count as an atom's unless the density has a maximum there.", "The remaining notes are on the crystal's structure and ground state.", "r²SCAN can give a metal moments that are too large, or that the real one lacks, and can choose the wrong order."], "structure": {"cell": {"a": 8.92, "c": 3.643}, "sites": [["Gd", "1a", 0, 0, 0], ["Gd", "1d", "1/3", "2/3", 0.5], ["Co", "3j", 0.0938, 0.3928, 0], ["Co", "3j", 0.3938, 0.2144, 0], ["Co", "3k", 0.0497, 0.7646, 0.5], ["Co", "3k", 0.548, 0.1224, 0.5], ["P", "1e", "2/3", "1/3", 0], ["P", "3j", 0.0773, 0.6351, 0], ["P", "3k", 0.2643, 0.042, 0.5]], "relaxed_in": "r²SCAN", "starting_structure": "a calculated one from the Open Quantum Materials Database"}, "values": {"mean_charges_e": {"Gd": 1.55, "Co": 0.14, "P": -0.69}, "charges_of_unlike_sites_e": {"Co1": 0.08, "Co2": 0.05, "Co3": 0.02, "Co4": 0.41, "P1": -0.46, "P2": -0.7, "P3": -0.75}, "mean_basin_volumes_Å3": {"Gd": 14.6, "Co": 10.4, "P": 13.9}}, "ground_state": {"method": "r²SCAN", "program": "our DFT code", "energy_above_hull_meV_per_atom": 0, "magnetic_order": "ferromagnetic"}, "run_times": {"this_property": ["Our DFT code, r²SCAN single point with Bader charges (21 atoms, 504 k-points, spin-polarised): 4.4 min on 16 vCPUs (AMD EPYC)."]}}